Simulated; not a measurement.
{"formula": "BaGa2As2", "space_group": "P2_1/c", "property": "point defect", "of": {"defect": "C on As's site", "site": ["As", "4e", 0.2351, 0.6805, 0.0488]}, "method": {"name": "r²SCAN+rVV10 supercell at one k-point, searched from several starting structures in PBEsol, corrected for its size, and set against HSE06's band edges", "program": "VASP 6.6.1, with our DFT code for the band edges and the permittivity, and pydefect 0.10.1 for the correction", "known_error": "Twenty-four acceptors' levels were 0.26 eV from measured ones on average, and mostly too deep; formation energies were 0.5 eV off for Schottky and Frenkel pairs, nearly all in halides, and a like calculation of neutral oxygen vacancies was 0.8 eV off."}, "notes": ["Charges from +1 to −1 were calculated, in a supercell of 60 atoms whose images lie 9.9 Å apart. There, at one mean-value k-point, away from Γ, VASP relaxed eleven defect structures with PBEsol, and then, with r²SCAN+rVV10, the best at each charge that the defect held. A relaxation stops, often at its first step in the second functional, once it is predicted to gain under 4 meV more in the first or 8 meV in the second, and that gain is counted. One that runs out of steps may have up to 50 meV left. The size correction (after Kumagai and Oba) uses a static permittivity of 18 to 21 by axis. Of two sites it is on the one that is lowest at a charge of −1, by 0.01 eV in PBEsol. Its other charges were started only there, and on another site its levels may differ.", "Only the nearest neighbours are listed, so longer bonds may be left out.", "The remaining notes are on the crystal's structure and ground state.", "The gap in r²SCAN+rVV10 is typically 20 to 30% too narrow, by our tests."], "caution": "Some of these results are doubtful; see the notes after them.", "values": {"host_band_gap_eV": 1.73, "stable_charges": [0, -1], "further_charges_may_be_stable": true, "transition_levels": [{"charges": "0/-1", "above_valence_band_eV": null, "below_conduction_band_eV": null}], "formation_energy_with_fermi_level_at_valence_band_top_eV": {"+1": 3.3, "0": null, "-1": 3.01}, "formation_energy_with_fermi_level_in_mid_gap_eV": 2.15, "growth_for_these_energies": {"favours_the_defect": "most", "chemical_potentials_from_elements_at_0_K_eV": {"C": 0.0, "As": -0.88}, "in_equilibrium_with": ["elemental C", "solid BaGa₄ from the Materials Project", "solid Ba₇Ga₄As₉ from the Materials Project"]}}, "structure": {"cell": {"a": 7.475, "b": 9.888, "c": 7.627, "beta": 115.39}, "sites": [["Ba", "4e", 0.0867, 0.1009, 0.2808], ["Ga", "4e", 0.4378, 0.0137, 0.7593], ["Ga", "4e", 0.4446, 0.7101, 0.8691], ["As", "4e", 0.2351, 0.6805, 0.0488], ["As", "4e", 0.2881, 0.1106, 0.9695]], "relaxed_in": "r²SCAN+rVV10", "starting_structure": "a measured one from the Crystallography Open Database"}, "ground_state": {"method": "r²SCAN+rVV10", "program": "our DFT code", "energy_above_hull_meV_per_atom": 0, "magnetic_order": "none"}, "notes_on_the_results": {"notes": ["Aligned by the mean electrostatic potential, HSE06's valence-band top lies 0.13 eV below r²SCAN+rVV10's, and its conduction-band bottom 0.15 eV above r²SCAN+rVV10's, whose gap is 1.45 eV with the supercell's settings. Unless it is said below, a deep level stays put while those edges move, so its depth changes by that edge's shift.", "The level (0/−1) isn't settled: at a charge of 0, the search for a trapped hole found only one that is spread over many atoms, whose depth this method can't give. It isn't known whether the defect can turn positive.", "At a charge of −1, it has 3 Ga at 2.08 Å, where As had 3 Ga at 2.50 to 2.54 Å.", "At a charge of +1 it or the atoms near it can rearrange, but the best such structure that was found misses being stable by 0.31 eV where it comes nearest: it has 3 Ga at 1.97 to 2.12 Å and 1 As at 2.24 Å, where As had 3 Ga at 2.50 to 2.54 Å, and lies 1.2 Å off the site.", "These numbers aren't settled, and are only for information. With the Fermi level at the valence-band top, the formation energy came out at 3.00 eV or less at a charge of 0. A bound isn't a run's energy, but that of the next charge with a weakly bound carrier added.", "The remaining notes are on the crystal's structure and ground state.", "Learned potentials relaxed some other structures of this formula and put them higher, and DFT didn't calculate them, so one may still be lower."]}, "run_times": {"this_property": ["Our DFT code, r²SCAN single point, 2 runs (20 atoms): 14 s (3×3×3 k-mesh) and 37 s (90 k-points) on 4 vCPUs.", "Our DFT code, r²SCAN single point with band energies, 4 runs (20 atoms): from 20 s (3×3×3 k-mesh, bands at 26 k-points) to 63 s (3×3×3 k-mesh, bands at 44 k-points) on 4 vCPUs, summing to 2.4 min.", "Our DFT code, r²SCAN single point with band energies, 2 runs (20 atoms, 3×3×3 k-mesh): 9 s (bands at 17 k-points) and 13 s (bands at 44 k-points) on 16 vCPUs (AMD EPYC).", "Our DFT code, HSE06 single point with band energies (20 atoms, 3×3×3 k-mesh, bands at 4 k-points): 3.0 min on 32 vCPUs (AMD EPYC).", "Our DFT code, r²SCAN DFPT Γ-point phonons, permittivity and Born charges with their ground state (20 atoms, 45 k-points, 144-point k-mesh for the density and further k-points of its own for the field's response): 14 s on one H100 GPU.", "pydefect, finite-size charge corrections, 10 runs: 3 s each on 4 vCPUs (AMD EPYC), summing to 30 s.", "Its runs, timed or not, include those on the perfect crystal, and any on an element, but not those behind its hull of competing phases."]}}